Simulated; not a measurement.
{"formula": "Ba7Bi3O2", "space_group": "I4/mmm", "property": "surface energy and work function", "of": {"face": "(1 0 1)", "terminations": ["BaO, with Ba at 0.50 Å beneath it as cut", "Ba, with Bi at 0.64 Å beneath it as cut"]}, "method": {"name": "r²SCAN+rVV10 on a slab", "program": "dft", "known_error": "In our r²SCAN tests, work functions were 0.2 eV too low on average and up to 0.7 (37 faces of 16 crystals), and five elements' mean surface energies within 21% of measurement; compounds' are untested."}, "notes": ["The surface stress is rough: in our test on one face of a metal, it went from 0.8 to 1.9 N/m with the mesh and the thickness.", "The cut breaks 12.6 Ba–Bi (3.63 to 3.85 Å) and 3.8 Ba–O (2.68 to 3.09 Å) bonds per nm², for the two new faces together.", "The slab's two sides differ, so its energy and stress are their means, and any pair of numbers is in the order of the terminations.", "The slab is bare and stoichiometric. A learned potential (PET-OMat) chose its cut and starting positions, from which r²SCAN+rVV10 relaxed it, with its middle held. A reconstruction may have been missed, and no other thickness was tried.", "The values leave out spin–orbit coupling."], "caution": "Some of these results are doubtful; see the notes after them.", "structure": {"cell": {"a": 5.355, "c": 29.121}, "sites": [["Ba", "2a", 0, 0, 0], ["Ba", "4e", 0, 0, 0.1997], ["Ba", "8g", 0, 0.5, 0.095], ["Bi", "2b", 0, 0, 0.5], ["Bi", "4e", 0, 0, 0.3209], ["O", "4e", 0, 0, 0.0936]], "relaxed_in": "r²SCAN+rVV10", "starting_structure": "a calculated one from the Alexandria database", "slab": {"atoms": 24, "thickness_A": 10.5, "surface_cell": {"a": 5.35, "b": 15.04, "gamma": 100.3}}}, "values": {"mean_surface_energy_J_per_m2": 0.55, "work_function_eV": [2.3, 1.99], "mean_tensile_surface_stress_averaged_over_directions_N_per_m": 0.7, "outer_atoms_move_out_from_slab_middle_A": [{"Ba": 0.1, "O": -0.21}, {"Ba": -0.44}]}, "ground_state": {"method": "r²SCAN+rVV10", "program": "dft", "energy_above_hull_meV_per_atom": 17, "magnetic_order": "none"}, "notes_on_the_results": {"notes": ["Those differ slightly, which adds to the error of any difference between the runs, and can by itself fail a check.", "Another cut of this face gives 0.58 J/m²."]}, "run_times": {"this_property": ["The learned potential PET-OMat, first guess at the structure, which DFT may not use (12 atoms): 16 s on 4 vCPUs (AMD EPYC).", "The learned potential PET-OMat, screening and relaxations of candidate slabs, 3 runs (at most 112 atoms): from 58 s (1 face) to 5.2 min (14 faces) on 16 vCPUs (Intel Xeon), summing to 7.6 min.", "r²SCAN+rVV10 relaxation in a fixed cell (12 atoms, 49 k-points, cell with vacuum, 5 steps): 4.4 min on 4 vCPUs (Intel Xeon 6975P-C).", "r²SCAN+rVV10 single point (12 atoms, 121 k-points, cell with vacuum): 91 s on 4 vCPUs (Intel Xeon Platinum 8488C).", "r²SCAN+rVV10 single point (12 atoms, 605 k-points): 68 s on 4 vCPUs (AMD EPYC 9R45).", "r²SCAN+rVV10 single point, 8 runs: from 44 s (12 atoms, 572 k-points) to 4.2 min (72 atoms, 24 k-points, cell with vacuum) on 16 vCPUs (AMD EPYC), summing to 15 min.", "r²SCAN+rVV10 relaxation in a fixed cell, 4 runs (cell with vacuum): from 98 s (24 atoms, 21 k-points, 7 steps) to 5.2 min (72 atoms, 12 k-points, 8 steps) on 16 vCPUs (AMD EPYC), summing to 11 min.", "Together these used 9.4 vCPU-hours.", "These runs were for 5 cuts of its faces together."]}}